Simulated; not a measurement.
{"title": "Co-reactant's ligand exchange, on α-cristobalite SiO₂(101) with 4.9 single silanols per nm²: first Si₂Cl₆ binds at O–H and loses Cl as HCl; and in this step HCOOH replaces the grafted group's Cl with O₂CH, releasing HCl", "sort": "co-reactant's ligand exchange", "process": "Steps of this sort occur in a co-reactant's half-cycle of atomic layer deposition. These molecules and this surface are one of many combinations that were calculated for comparison, and need not be a working process.", "equation": "O–Si(SiCl₃)Cl₂* + HCOOH → O–Si(SiCl₃)Cl(O₂CH)* + HCl", "notation": "A star marks what is bound to the surface. The atoms before a grafted atom count the surface's hydrogens that its ligands have taken, and it may be bonded to more. SiCl₃ is trichlorosilyl.", "surface": "α-cristobalite SiO₂(101) with 4.9 single silanols per nm², carrying the product of O–H* + Si₂Cl₆ → O–Si(SiCl₃)Cl₂* + HCl. Its Si atom is bonded to one O of the face's own", "molecules": ["Si₂Cl₆, hexachlorodisilane (HCDS)", "HCOOH, formic acid", "HCl, hydrogen chloride"], "series": [{"series": "on α-cristobalite SiO₂(101) with 4.9 single silanols per nm²: first a precursor of Si binds at O–H and loses Cl as HCl; and in this step HCOOH replaces the grafted group's Cl with O₂CH, releasing HCl", "what_changes": "the rest of the precursor", "here": "Si₂Cl₆"}, {"series": "on α-cristobalite SiO₂(101) with 4.9 single silanols per nm²: first Si₂Cl₆ binds at O–H and loses Cl as HCl; and in this step HY replaces the grafted group's Cl with Y, releasing HCl", "what_changes": "the molecule HY", "here": "HCOOH"}], "method": {"slab": "The slab was cut from the bulk crystal, with two sheets of tetrahedra. Its lowest layers are held at the bulk's places, and their cut bonds are capped with H. Its top was annealed with the learned potential PET-MAD-S 1.6, and r²SCAN+rVV10 then chose among several forms. The cell has r²SCAN+rVV10's own lattice constants. For this record DFT relaxed all but the 40 held atoms of the slab's 118 (Si₃₄H₁₅O₆₄Cl₅), in a periodic cell of 12.86 by 12.86 Å at 99° (1.63 nm²) that is 27.5 Å high. Any DFT that went into making the slab beforehand, as for its lattice constants, was done in our DFT code, another plane-wave PAW code.", "dft": "Plane-wave PAW DFT in VASP 6.6.1, with a cutoff of 500 eV, the Γ point alone, Gaussian smearing of 0.01 eV and a dipole correction. Each gas is one molecule in a box, at the same cutoff. The PAW datasets are VASP's C_GW_new, Cl_h, H_GW, O_GW_new and Si, whose projectors are applied in real space on slabs. Structures were converged on r²SCAN+rVV10's own forces, to 0.03 eV/Å unless a doubt says otherwise, by our optimiser, in which a learned potential only chooses the next point. Each energy is then a single point from a fresh start, with its total moment held at a whole number. Where a closed shell on a slab had orbitals that polarise easily, or a narrow gap, a start with opposed moments was tried too, and a triplet if that won, if the gap was narrow or, in r²SCAN+rVV10, if one atom had filled and empty levels close together. A molecule with a small gap was tried at other total moments. Other methods began from r²SCAN+rVV10's moments, and on a slab kept an open shell's total. The lowest state is given, and that search can miss a lower one. The values in HSE06-D3(BJ), rev-vdW-DF2 and RPBE are such single points on r²SCAN+rVV10's structures, and not those methods' own minima or saddles. RPBE has no dispersion term, so can put a state that dispersion binds, as it does a large adsorbed molecule, far too high. Short launches in RPBE start each run, seed its spins, and print the charges of r²SCAN+rVV10's orbitals, which they then hold still. Their energies and forces, of which VASP can warn, aren't used.", "search": "Paths were searched with the potential PET-MAD (PET-MAD-S 1.6, learned from r²SCAN without spin), with D3(BJ) added. From 4 choices of reacting atoms it relaxed 224 poses with the bonds half made, tried to climb from 32 of them to saddles, and drove the bonds from 20 other starts, and found 35 paths, repeats included. The choices were of these sorts: at the grafted Si, with the molecule's hydrogen going straight to the Cl; at the grafted Si, with the acid's other oxygen binding. A second learned potential made 185 further searches for saddles and relaxed 200 poses of the adsorbed gas. 8 of the lowest paths were then tried in DFT. The record gives one that runs downhill from the gas if there is one, and otherwise the lowest, preferring those without side reactions. Each saddle has a negative curvature in DFT, and was followed down on both sides. A lower path, or another reaction altogether, may exist. Any barrier between the gas and the path's start wasn't searched for in DFT.", "clusters": "A value “on a cluster” is the slab's in HSE06-D3(BJ), plus the named method's less HSE06-D3(BJ)'s on CH6Cl2O3Si2, which is cut from each structure around the reacting atoms, with H on its 4 cut bonds. A gas is its own cluster. Those runs are PySCF's, all-electron and scalar-relativistic (X2C), with density fitting and no counterpoise correction. The functionals are in x2c-TZVPPall with added diffuse functions, and the VV10 and rVV10 terms are evaluated on densities that were converged without them. CCSD(T) is on restricted Hartree–Fock orbitals in x2c-TZVPPall, with a frozen core, and without the empty natural orbitals that MP2 and HSE06 hardly fill. MP2 adds those orbitals and the step to x2c-QZVPPall with diffuse functions, without extrapolating. Whatever the cluster leaves out, such as most of a molecule's binding by dispersion, stays the hybrid's. As a test of the cut, the change from r²SCAN+rVV10 to HSE06-D3(BJ) in the barrier differs by 0.03 eV between cluster and slab, or 3% of that value. In six other cases, ωB97M-V's values on a cluster lay a mean 0.07 eV (6%) from its values on the whole slab in our DFT code, mostly binding more, and 0.19 eV (25%) for one adsorption.", "zero_point_terms": "They are harmonic, from the vibrations of 10 atoms at and around the reacting bonds, with all the others held. Each is for r²SCAN+rVV10's own states, and needn't suit a method whose value is between others. DFT's are from central differences of 0.03 Å, which soften the turning of an X–H, so that a free H₂'s or HF's reads up to about 200i cm⁻¹. "}, "known_errors": ["This sort of step missed our check against measurements. Against 4 measured apparent activation energies, of silanes with silica's OH and of water with Al–CH₃, with zero-point terms added, r²SCAN+rVV10 was off by 0.27 eV on average (31% of their mean size), and too low in 2. On the same structures the error was 0.26 eV (30%) in HSE06-D3(BJ), 0.28 eV (33%) in rev-vdW-DF2, 0.48 eV (56%) in RPBE. Of 5 differences over 0.3 eV between those cases, r²SCAN+rVV10 had the right sign in 3, and was off by 0.45 eV (55%) on average. One reference was measured in supercritical CO₂, and one is our slope through two measured rates. No barrier of a metal precursor, or on a nitride, was checked. As a rough test of energies, one molecule's ligand exchanges in r²SCAN+rVV10 released this share of a whole cycle's measured heat, which includes the film's condensation: 72% for Al₂O₃. These checks, and any counts of repeated searches, are from calculations in our DFT code, another code. On our DFT code's structures for 81 cases, VASP's barriers and energies differed from that code's by a mean 0.016 eV in r²SCAN+rVV10 (1.4% of their mean size), by 0.009 eV or less in HSE06-D3(BJ) and RPBE (under 1%), and by 0.031 eV in rev-vdW-DF2 (3%). In the 38 quickest of 64 cases that were repeated whole, r²SCAN+rVV10's values differed by a median 0.013 eV (1%). But three of those searches ended with another path or site, and had values up to fourfold, or 1.5 eV, apart.", "In 97 random steps of this kind, searched with one potential, a second search with twice the tries found a path more than 0.1 eV lower, or one with no barrier, in 16, where barriers averaged 0.9 eV. Three slower ones hadn't ended, and neither search can find a mechanism that wasn't among its routes.", "In our DFT code, a finer k-mesh moved barriers and reaction energies by under 0.01 eV on average (under 1%), and by 0.17 eV at most.", "Energies are electronic ones, extrapolated to no smearing, with no zero-point, thermal or entropy terms and no spin–orbit coupling. They hold for this slab and coverage, and the slab's size wasn't varied for this case."], "doubts": ["Some of these results are doubtful; see the notes after them."], "reacting_bonds": {"site_and_mechanism": "at the grafted Si, with the acid's other oxygen binding", "bonds_to_form": ["H122–Cl118", "Si112–O121"], "bonds_to_break": ["O119–H122", "Si112–Cl118"]}, "outcome": "One saddle was found on the path.", "values": [{"quantity": "barrier", "definition": "The energy of the saddle less that of the adsorbed complex. The path itself starts 0.54 eV above the latter, and no barrier between those two was calculated.", "eV": {"r²SCAN+rVV10": 0.84, "CCSD(T) on a cluster": 1.04, "HSE06-D3(BJ)": 0.96, "rev-vdW-DF2": 0.87, "RPBE": 1.24, "ωB97M-V on a cluster": 0.93}, "agreement": "The slab's 3 methods with dispersion span 0.12 eV, or 14% of r²SCAN+rVV10's value.", "zero_point_term_to_add_eV": {"r²SCAN+rVV10": -0.01}}, {"quantity": "saddle's energy from the gas", "definition": "The energy of the saddle less that of the reactants apart. It's negative where the saddle lies below the gas's level.", "eV": {"r²SCAN+rVV10": 0.04, "CCSD(T) on a cluster": 0.29, "HSE06-D3(BJ)": 0.21, "rev-vdW-DF2": 0.14, "RPBE": 1.06, "ωB97M-V on a cluster": 0.18}, "agreement": "The slab's 3 methods with dispersion agree on the sign, and span 0.17 eV. RPBE, without dispersion, has the same sign as r²SCAN+rVV10.", "zero_point_term_to_add_eV": {"r²SCAN+rVV10": 0.04}}, {"quantity": "reverse barrier", "definition": "The energy of the saddle less that of the path's end.", "eV": {"r²SCAN+rVV10": 0.2, "CCSD(T) on a cluster": 0.32, "HSE06-D3(BJ)": 0.23, "rev-vdW-DF2": 0.2, "RPBE": 0.33, "ωB97M-V on a cluster": 0.21}, "agreement": "The slab's 3 methods with dispersion span 0.03 eV, or 15% of r²SCAN+rVV10's value.", "zero_point_term_to_add_eV": {"r²SCAN+rVV10": 0.1}}, {"quantity": "adsorption energy", "definition": "The energy of the adsorbed complex less that of the reactants apart. It's negative where the gas binds, before it reacts. Only places near the reacting sites were searched.", "eV": {"r²SCAN+rVV10": -0.8, "CCSD(T) on a cluster": -0.75, "HSE06-D3(BJ)": -0.75, "rev-vdW-DF2": -0.72, "RPBE": -0.18, "ωB97M-V on a cluster": -0.76}, "agreement": "The slab's 3 methods with dispersion agree on the sign, and span 0.08 eV, or 10% of r²SCAN+rVV10's value. RPBE, without dispersion, has the same sign as r²SCAN+rVV10.", "zero_point_term_to_add_eV": {"r²SCAN+rVV10": 0.05}}, {"quantity": "reaction energy", "definition": "The energy of the products apart less that of the reactants apart. It's negative where the step releases energy. The surface after was relaxed from this path's end, and may not be in its lowest form.", "eV": {"r²SCAN+rVV10": -0.01, "CCSD(T) on a cluster": -0.09, "HSE06-D3(BJ)": 0.05, "rev-vdW-DF2": 0.03, "RPBE": 0.25, "ωB97M-V on a cluster": -0.03}, "agreement": "The slab's 3 methods with dispersion lie on both sides of zero, and span 0.06 eV.", "zero_point_term_to_add_eV": {"r²SCAN+rVV10": -0.11}}, {"quantity": "reaction energy to the lowest product found", "definition": "The same equation's energy, to the lowest product of a separate search over sites and conformers, which a learned potential proposed and DFT relaxed. No path to that product was calculated. This case's series take this value. Its route or site, before it relaxed: at the grafted Si, with the acid's other oxygen binding. In it Si112 is bonded to O105, O121, Cl117 and Si114; O119 is bonded to C120; O121 is bonded to C120 and Si112.", "eV": {"r²SCAN+rVV10": -0.11, "HSE06-D3(BJ)": -0.01, "rev-vdW-DF2": -0.04, "RPBE": 0.25}, "agreement": "The slab's 3 methods with dispersion agree on the sign, and span 0.10 eV, or 91% of r²SCAN+rVV10's value. RPBE, without dispersion, has the opposite sign to r²SCAN+rVV10."}, {"quantity": "reaction energy before anything leaves", "definition": "The energy of the path's end less that of the reactants apart.", "eV": {"r²SCAN+rVV10": -0.15, "CCSD(T) on a cluster": -0.04, "HSE06-D3(BJ)": -0.03, "rev-vdW-DF2": -0.05, "RPBE": 0.73, "ωB97M-V on a cluster": -0.03}, "agreement": "The slab's 3 methods with dispersion agree on the sign, and span 0.12 eV, or 80% of r²SCAN+rVV10's value. RPBE, without dispersion, has the opposite sign to r²SCAN+rVV10.", "zero_point_term_to_add_eV": {"r²SCAN+rVV10": -0.06}}, {"quantity": "desorption energy of what leaves", "definition": "The energy of the products apart less that of the path's end. It includes the surface's relaxation afterwards, and no barrier to it was searched for.", "eV": {"r²SCAN+rVV10": 0.14, "CCSD(T) on a cluster": -0.05, "HSE06-D3(BJ)": 0.08, "rev-vdW-DF2": 0.08, "RPBE": -0.47, "ωB97M-V on a cluster": 0.0}, "agreement": "The slab's 3 methods with dispersion agree on the sign, and span 0.06 eV, or 43% of r²SCAN+rVV10's value. RPBE, without dispersion, has the opposite sign to r²SCAN+rVV10. CCSD(T) on a cluster has the opposite sign to r²SCAN+rVV10.", "zero_point_term_to_add_eV": {"r²SCAN+rVV10": -0.05}}], "rate_constants": {"about": "log₁₀ of rates in s⁻¹ over one saddle at one site, by harmonic transition-state theory. Each takes its method's energies, and r²SCAN+rVV10's quantum vibrations of the atoms that the zero-point terms cover, with those under 50 cm⁻¹ raised to that. The spread is that of the methods with dispersion. It isn't the whole error, since tunnelling, other paths, anharmonic motion and the other atoms' entropy are left out. None is given where a barrier is too low for the theory, or from a molecule that the method binds by under 3kT. They haven't been checked against measurements, and aren't rates of growth or etching.", "tables": [{"of": "From the gas over the saddle. It's for a free site and an ideal gas at 1 Torr, and holds while adsorbed molecules mostly desorb again. None is given where they would mostly fill the site.", "rates": [{"celsius": 100, "log10_per_second": {"r²SCAN+rVV10": -1.1, "CCSD(T) on a cluster": -4.4, "HSE06-D3(BJ)": -3.3, "rev-vdW-DF2": -2.5, "RPBE": -14.9, "ωB97M-V on a cluster": -3.0}, "spread_in_decades": 3.3}, {"celsius": 200, "log10_per_second": {"r²SCAN+rVV10": -0.9, "CCSD(T) on a cluster": -3.5, "HSE06-D3(BJ)": -2.6, "rev-vdW-DF2": -2.0, "RPBE": -11.7, "ωB97M-V on a cluster": -2.3}, "spread_in_decades": 2.6}, {"celsius": 300, "log10_per_second": {"r²SCAN+rVV10": -0.7, "CCSD(T) on a cluster": -2.8, "HSE06-D3(BJ)": -2.1, "rev-vdW-DF2": -1.6, "RPBE": -9.6, "ωB97M-V on a cluster": -1.9}, "spread_in_decades": 2.1}, {"celsius": 400, "log10_per_second": {"r²SCAN+rVV10": -0.5, "CCSD(T) on a cluster": -2.4, "HSE06-D3(BJ)": -1.8, "rev-vdW-DF2": -1.3, "RPBE": -8.2, "ωB97M-V on a cluster": -1.6}, "spread_in_decades": 1.9}]}, {"of": "From the adsorbed complex over the saddle. The molecule can desorb instead, so this doesn't rank gases by how readily they react.", "rates": [{"celsius": 100, "log10_per_second": {"r²SCAN+rVV10": 0.4, "CCSD(T) on a cluster": -2.3, "HSE06-D3(BJ)": -1.2, "rev-vdW-DF2": 0.1, "RPBE": -5.0, "ωB97M-V on a cluster": -0.9}, "spread_in_decades": 2.7}, {"celsius": 200, "log10_per_second": {"r²SCAN+rVV10": 2.7, "CCSD(T) on a cluster": 0.6, "HSE06-D3(BJ)": 1.5, "rev-vdW-DF2": 2.5, "RPBE": -1.6, "ωB97M-V on a cluster": 1.7}, "spread_in_decades": 2.1}, {"celsius": 300, "log10_per_second": {"r²SCAN+rVV10": 4.3, "CCSD(T) on a cluster": 2.5, "HSE06-D3(BJ)": 3.2, "rev-vdW-DF2": 4.0, "RPBE": null, "ωB97M-V on a cluster": 3.4}, "spread_in_decades": 1.8}, {"celsius": 400, "log10_per_second": {"r²SCAN+rVV10": 5.3, "CCSD(T) on a cluster": 3.8, "HSE06-D3(BJ)": 4.4, "rev-vdW-DF2": 5.1, "RPBE": null, "ωB97M-V on a cluster": 4.6}, "spread_in_decades": 1.5}]}]}, "notes": ["HSE06-D3(BJ)'s exact exchange is on VASP's coarser grid (PRECFOCK = Fast). "], "states": {"about": "All of these are r²SCAN+rVV10's, unless a key names another method. An atom's number is its place in the cell, and a bonded neighbour is any atom within about 1.3 times the sum of the covalent radii, which at a saddle can be a mere contact. Energies count from the surface before the step, with any arriving gas far away. An imaginary wavenumber is from DFT's curvature along a direction that the optimiser's model gave, so its size is roughly a lower limit. Stiff vibrations are the harmonic ones above 1300 cm⁻¹, of the atoms around the reacting bonds alone. A slab's gap and edges are those of the whole thin slab at its k-points, surface states and underside included, so they aren't the material's own. Where a molecule has no bound empty level, its LUMO is a state of its box. The dipole is the whole cell's, and is positive where its positive end is on top. Bader's charges are from VASP's smooth valence density, in basins that critic2 found, and in tests lay up to 0.23 e from those of our DFT code (about 6% of Si's, and 10% of H's). ", "in_order": [{"state": "the surface before the step", "is": "a minimum", "lengths_Å": {"Si112–Cl118": 2.05}, "bonded_neighbours_Å": {"Si112": "O105 1.61, Cl117 2.03, Cl118 2.05, Si114 2.34", "Cl118": "Si112 2.05"}, "bader_charges_e": {"Si112": 2.3, "Cl118": -0.74}, "gap_eV": {"r²SCAN+rVV10": 6.01, "HSE06-D3(BJ)": 6.8}, "band_edges_from_the_vacuum_eV": {"r²SCAN+rVV10": {"highest_filled": -7.78, "lowest_empty": -1.76}, "HSE06-D3(BJ)": {"highest_filled": -8.32, "lowest_empty": -1.52}}, "dipole_e_Å": -0.11}, {"state": "the arriving gas", "is": "a molecule of CH₂O₂", "lengths_Å": {"O119–H122": 0.97}, "stiff_vibrations_per_cm": [1392, 1813, 3029, 3675], "bonded_neighbours_Å": {"O119": "H122 0.97, C120 1.34", "O121": "C120 1.20", "H122": "O119 0.97"}, "bader_charges_e": {"O119": -1.19, "O121": -1.2, "H122": 0.64}, "homo_lumo_gap_eV": {"r²SCAN+rVV10": 6.05, "HSE06-D3(BJ)": 7.46}}, {"state": "the adsorbed complex", "is": "a minimum off the path, the lowest that was found with the gas whole, which may lie at another site", "energy_eV": -0.8, "lengths_Å": {"O119–H122": 0.99, "O121–H102": 1.72, "H122–O97": 1.73}, "stiff_vibrations_per_cm": [1368, 1407, 1747, 3039, 3251], "bonded_neighbours_Å": {"O97": "H101 0.97, Si73 1.64", "H102": "O98 0.98", "O119": "H122 0.99, C120 1.31", "O121": "C120 1.21", "H122": "O119 0.99"}, "bader_charges_e": {"O97": -1.49, "H102": 0.69, "O119": -1.24, "O121": -1.23, "H122": 0.69, "sum over the atoms from the gas": -0.01}, "gap_eV": {"r²SCAN+rVV10": 5.9, "HSE06-D3(BJ)": 6.77}, "dipole_e_Å": -0.15}, {"state": "the path's start", "is": "a minimum", "energy_eV": -0.25, "lengths_Å": {"H122–Cl118": 2.8, "Si112–O121": 1.92, "O119–H122": 1.0, "Si112–Cl118": 2.12}}, {"state": "the saddle", "is": "a saddle", "energy_eV": 0.04, "lengths_Å": {"H122–Cl118": 1.95, "Si112–O121": 1.76, "O119–H122": 1.03, "Si112–Cl118": 2.58}, "angles_deg": {"O119–H122–Cl118": 147, "Si112–Cl118–H122": 77, "Cl118–Si112–O121": 82}, "stiff_vibrations_per_cm": [1404, 1434, 1609, 2740, 3160], "bonded_neighbours_Å": {"Si112": "O105 1.62, O121 1.76, Cl117 2.09, Cl118 2.58, Si114 2.35", "Cl118": "Si112 2.58", "O119": "H122 1.03, C120 1.26", "O121": "C120 1.27, Si112 1.76", "H122": "O119 1.03"}, "bader_charges_e": {"Si112": 2.28, "Cl118": -0.71, "O119": -1.22, "O121": -1.34, "H122": 0.7}, "gap_eV": {"r²SCAN+rVV10": 3.91, "HSE06-D3(BJ)": 4.89}, "dipole_e_Å": -0.08}, {"state": "the path's end", "is": "a minimum", "energy_eV": -0.15, "lengths_Å": {"H122–Cl118": 1.39, "Si112–O121": 1.67, "O119–H122": 1.44, "Si112–Cl118": 3.56}, "stiff_vibrations_per_cm": [1387, 1525, 1838, 3088], "bonded_neighbours_Å": {"Si112": "O105 1.62, O121 1.67, Cl117 2.03, Si114 2.35", "Cl118": "H122 1.39", "O119": "C120 1.21", "O121": "C120 1.32, Si112 1.67", "H122": "Cl118 1.39"}, "bader_charges_e": {"Si112": 2.34, "Cl118": -0.53, "O119": -1.15, "O121": -1.39, "H122": 0.48}, "gap_eV": {"r²SCAN+rVV10": 5.16, "HSE06-D3(BJ)": 6.25}, "dipole_e_Å": 0.04}, {"state": "the surface after the step", "is": "a minimum", "lengths_Å": {"Si112–O121": 1.68}, "stiff_vibrations_per_cm": [1390, 1746, 3054], "bonded_neighbours_Å": {"Si112": "O105 1.61, O121 1.68, Cl117 2.03, Si114 2.34", "O119": "C120 1.21", "O121": "C120 1.33, Si112 1.68"}, "bader_charges_e": {"Si112": 2.41, "O119": -1.21, "O121": -1.38}, "gap_eV": {"r²SCAN+rVV10": 5.44, "HSE06-D3(BJ)": 6.46}, "band_edges_from_the_vacuum_eV": {"r²SCAN+rVV10": {"highest_filled": -7.67, "lowest_empty": -2.23}, "HSE06-D3(BJ)": {"highest_filled": -8.24, "lowest_empty": -1.78}}, "dipole_e_Å": 0.09}, {"state": "the leaving gas", "is": "a molecule of HCl", "lengths_Å": {"H122–Cl118": 1.28}, "stiff_vibrations_per_cm": [2977], "bonded_neighbours_Å": {"Cl118": "H122 1.28", "H122": "Cl118 1.28"}, "bader_charges_e": {"Cl118": -0.3, "H122": 0.3}, "homo_lumo_gap_eV": {"r²SCAN+rVV10": 7.79, "HSE06-D3(BJ)": 8.3}}]}, "structures": {"about": "Positions in Å of the reacting groups and the atoms that hold them, with the vacuum along +z. The slab is periodic in its plane, so two bonded atoms may be printed a cell apart. The minima and saddles are r²SCAN+rVV10's.", "the path's start": "O105 4.89 11.60 14.24; Si112 4.99 11.80 15.86; Si114 5.56 14.10 16.17; Cl117 6.78 11.29 16.81; Cl118 3.10 12.18 16.75; O119 2.60 9.31 15.21; C120 3.71 9.12 15.82; O121 4.60 9.93 16.09; H122 2.41 10.22 14.86; H123 3.83 8.08 16.16", "the saddle": "O105 4.92 11.58 14.14; Si112 5.38 11.87 15.66; Si114 5.73 14.10 16.35; Cl117 7.38 11.23 15.74; Cl118 2.96 12.60 16.17; O119 2.89 9.79 15.61; C120 3.97 9.57 16.23; O121 4.87 10.41 16.51; H122 2.73 10.79 15.48; H123 4.12 8.55 16.58", "the path's end": "O105 5.03 11.65 14.22; Si112 5.91 11.90 15.55; Si114 5.90 14.13 16.30; Cl117 7.87 11.40 15.31; Cl118 2.54 12.77 16.30; O119 3.26 10.03 16.30; C120 4.42 9.83 16.59; O121 5.36 10.76 16.65; H122 2.86 11.41 16.26; H123 4.78 8.84 16.88"}, "notes_on_the_results": {"doubts": ["The path's start lies 0.54 eV above the adsorbed complex. No path up to it was converged, so a higher saddle may lie there. Or a much easier way may start from that complex."]}, "run_times": ["search for the lowest product with the learned potential PET-MAD and D3(BJ), 2 runs (120 to 123 atoms): 562 to 717 s each on 16 vCPUs (AMD EPYC).", "first guesses at the step's saddles with the learned potential PET-MAD and D3(BJ), 2 runs (120 to 123 atoms): 309 to 369 s each on 16 vCPUs (AMD EPYC).", "relaxations with a learned potential, and not DFT, 3 runs (118 to 123 atoms): 23 to 37 s each on one shared H100.", "checks of the proposed structures with the learned potential PET-MAD and D3(BJ), 3 runs (120 to 123 atoms): 36 to 394 s each on 8 vCPUs (AMD EPYC, Intel Xeon).", "search for the step's paths with the learned potential PET-MAD and D3(BJ) (123 atoms): 3,905 s on 16 vCPUs (Intel Xeon).", "searches for saddles and their ends with a learned potential, and not DFT, 3 runs (123 atoms): 21 to 117 s each on one shared H100.", "single points of a molecule or a capped cluster in HSE06-D3(BJ), ωB97M-V, r²SCAN+rVV10, in a triple-zeta basis, in PySCF, 7 runs (2 to 14 atoms): 7 to 119 s each on 8 vCPUs (AMD EPYC, Intel Xeon).", "CCSD(T) of a molecule or a capped cluster in a triple-zeta basis, with MP2 in a quadruple-zeta one, in PySCF, 3 runs (2 to 9 atoms): 7 to 56 s each on 8 vCPUs (Intel Xeon).", "CCSD(T) of a molecule or a capped cluster in a triple-zeta basis, with MP2 in a quadruple-zeta one, in PySCF, 4 runs (12 to 14 atoms): 157 to 335 s each on 16 vCPUs (Intel Xeon)."]}